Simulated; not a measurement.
{"formula": "C10H10FNO3S", "space_group": "P-1", "property": "band gap", "method": {"name": "HSE06, without phonons or spin–orbit coupling, but for the values that name the coupling", "program": "dft", "known_error": ""}, "notes": ["HSE06's band edges were sought on its k-mesh, at points where the ground state's bands lie at or near their edges, and where its own levels pointed to a narrower gap. So a place that symmetry doesn't fix is usually taken from those bands, and is only rough.", "Coordinates of k are in the reciprocal axes of the conventional cell."], "values": {"band_gap_eV": 2.85, "gap_type": "indirect", "valence_top_at": "Γ", "conduction_bottom_at": "zone-boundary point k = (0.5, 0.5, −0.5)", "least_direct_gap_eV": 2.94, "least_direct_gap_at": "near k = (−0.41, 0.34, 0.43)", "band_gap_with_spin_orbit_eV": 2.85}, "structure": {"cell": {"a": 7.291, "b": 8.323, "c": 8.851, "alpha": 105.5, "beta": 98.3, "gamma": 95.66}, "sites": [["C", "2i", 0.0202, 0.2566, 0.0905], ["C", "2i", 0.0878, 0.454, 0.7518], ["C", "2i", 0.2369, 0.0255, 0.6204], ["C", "2i", 0.279, 0.069, 0.7858], ["C", "2i", 0.3293, 0.105, 0.3735], ["C", "2i", 0.3372, 0.1185, 0.5423], ["C", "2i", 0.4197, 0.2017, 0.8706], ["C", "2i", 0.4785, 0.253, 0.6261], ["C", "2i", 0.4801, 0.2513, 0.3698], ["C", "2i", 0.4822, 0.7079, 0.21], ["H", "2i", 0.0293, 0.6073, 0.2103], ["H", "2i", 0.0812, 0.1441, 0.0982], ["H", "2i", 0.1114, 0.7774, 0.9944], ["H", "2i", 0.1196, 0.3426, 0.0584], ["H", "2i", 0.1184, 0.3766, 0.6407], ["H", "2i", 0.1297, 0.9212, 0.553], ["H", "2i", 0.213, 0.4868, 0.8435], ["H", "2i", 0.2049, -0.001, 0.8507], ["H", "2i", 0.3331, 0.5707, 0.4378], ["H", "2i", 0.4538, 0.2343, 0.9996], ["O", "2i", 0.1614, 0.4023, 0.3962], ["O", "2i", 0.2339, 0.0044, 0.2567], ["O", "2i", 0.4841, 0.7108, 0.7469], ["N", "2i", 0.4383, 0.673, 0.4751], ["S", "2i", 0.027, 0.6449, 0.7149], ["F", "2i", 0.3441, 0.5808, 0.1274]], "relaxed_in": "r²SCAN+rVV10", "starting_structure": "a measured one from the Crystallography Open Database"}, "ground_state": {"method": "r²SCAN+rVV10", "program": "dft", "energy_above_hull_meV_per_atom": 276, "band_gap_eV": 1.98, "magnetic_order": "none"}, "notes_on_the_results": {"notes": ["Spin–orbit coupling doesn't change the gap in r²SCAN on this structure, and so is taken not to change HSE06's.", "The remaining notes are on the crystal's structure and ground state.", "Its volume ends 5% smaller than in the measured structure from which it began. The calculation leaves out thermal and zero-point expansion."]}, "run_times": {"this_property": ["HSE06 single point with band energies (52 atoms, 24 k-points, bands at 6 k-points): 36 s on 32 vCPUs (Intel Xeon).", "r²SCAN single point, 2 runs (52 atoms): 15 s (24 k-points) and 31 s (96 k-points) on 16 vCPUs (Intel Xeon).", "r²SCAN single point with band energies, 3 runs (52 atoms, 24 k-points): from 20 s (bands at 15 k-points) to 50 s (bands at 53 k-points) on 16 vCPUs (Intel Xeon), summing to 93 s.", "r²SCAN+SOC single point with band energies (52 atoms, 24 k-points, with a search for the band edges over many further k-points): 40 s on 16 vCPUs (Intel Xeon).", "Together these used 67 vCPU-minutes.", "Of these, the runs added for a study of the band edges with spin–orbit coupling (methods run: r²SCAN, r²SCAN+SOC) used 48 vCPU-minutes.", "A calculation may also rest on runs that weren't added for it."]}}